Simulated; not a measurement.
{"formula": "PbWO4", "space_group": "I4_1/a", "property": "relaxed structure and ground state", "method": {"name": "RPBE", "program": "dft", "in_general": "The crystal is relaxed with density functional theory in a plane-wave PAW code, using RPBE, a GGA functional, with spin. DFT starts from a learned potential's guess (PET-MAD or PET-OMat) where that lies near the starting structure, and from the starting structure too where the guess goes far. A few collinear magnetic orders are tried wherever a moment survives, and the relaxation keeps the starting symmetry unless such an order lowers it. All this is at 0 K, for perfectly ordered crystals, without zero-point energy, spin–orbit coupling, a Hubbard U or long-range dispersion forces.", "caveats": ["Spin–orbit coupling, which is left out, may narrow this gap. In our tests on 186 insulators with lead, pooled over methods from PBE and r²SCAN to hybrids and G₀W₀, it took 0.3 eV off the gap in the median, and up to 1.4."]}, "structure": {"origin_choice": 2, "cell": {"a": 5.61, "c": 12.572}, "sites": [["Pb", "4a", 0, 0.25, 0.125], ["W", "4b", 0, 0.25, 0.625], ["O", "16f", 0.1319, 0.0164, 0.7042]], "relaxed_in": "RPBE", "starting_structure": "a measured one from the Crystallography Open Database", "before_relaxation": {"space_group": "I4_1/a", "origin_choice": 2, "cell": {"a": 5.432, "c": 12.048}, "sites": [["Pb", "4a", 0, 0.25, 0.125], ["W", "4b", 0, 0.25, 0.625], ["O", "16f", 0.1416, 0.0158, 0.7092]]}}, "values": {"volume_Å3_per_atom": 16.48, "density_g_per_cm3": 7.64, "formation_energy_eV_per_atom": -1.839, "band_gap_eV": 3.6, "least_direct_gap_eV": 3.66, "magnetic_order": "none"}, "measured": ["Measured at 290 K: a = 5.432 Å and c = 12.048 Å (Chipaux et al., Journal of Alloys and Compounds, 2001; COD 9009813). The relaxed volume is 11.3% larger. In the measured cell, the relaxed fractional coordinates put every atom within 0.08 Å of its measured place."], "notes_on_the_results": {"notes": ["Relaxed PbWO₄: space group I4_1/a, 12 atoms in the primitive cell, 16.48 Å³ per atom, 7.64 g/cm³", "Neighbours: Pb has 8 O (4 at 2.72 and 4 at 2.74 Å) [PbO₈ triangular dodecahedron]. W has 4 O at 1.80 Å [WO₄ tetrahedron]. O has 1 W at 1.80 Å and 2 Pb at 2.72 and 2.74 Å. The shortest Pb–W distance is 3.97 Å.", "Formation energy: −1.839 eV per atom, from fcc Pb (space group Fm-3m), bcc W (space group Im-3m) and O₂ molecules.", "Magnetism: no moments survive from a start with parallel spins.", "Band gap (RPBE): 3.60 eV, indirect, from a point near k = (0.36, 0.35, 0) to a point near k = (0.47, 0.02, 0). The least direct gap is 3.66 eV, at a point near k = (0.45, 0.02, 0). Spin–orbit coupling, which is left out, may narrow this gap. In our tests on 186 insulators with lead, pooled over methods from PBE and r²SCAN to hybrids and G₀W₀, it took 0.3 eV off the gap in the median, and up to 1.4. Here k is in the reciprocal axes of the conventional cell."]}, "run_times": {"this_calculation": ["RPBE single point (12 atoms, 75 k-points, spin-polarised): 6 s on 4 vCPUs (Intel Xeon).", "RPBE relaxation (12 atoms, 75 k-points, 14 steps): 29 s on 4 vCPUs (AMD EPYC).", "RPBE relaxation (12 atoms, 200 k-points, 2 steps): 11 s on 16 vCPUs (Intel Xeon).", "RPBE single point with band energies, 2 runs (12 atoms, 4×4×4 k-mesh): 5 s (bands at 21 k-points) and 7 s (bands at 46 k-points) on 4 vCPUs (Intel Xeon).", "Together these used 6.1 vCPU-minutes."]}}